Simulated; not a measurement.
{"formula": "CaMgP2O7", "space_group": "P-1", "property": "point defect", "of": {"defect": "interstitial H"}, "method": {"name": "DD-RSH-CAM supercell at one k-point, with the atoms held where r²SCAN left them after a search in PBEsol, and corrected for its size", "program": "VASP 6.6.1, with our DFT code for the band gap and the permittivities, and pydefect 0.10.1 for the correction", "known_error": "Hydrogen's levels were 0.13 eV from measured ones on average in eight semiconductors, though in wide gaps it came out deep where a shallow state is also seen."}, "notes": ["Charges from +1 to −1 were calculated, in a supercell of 88 atoms whose images lie 9.5 Å apart. There, at one mean-value k-point, away from Γ, VASP relaxed eleven defect structures with PBEsol, and then, with r²SCAN, the best at each charge that the defect held. A relaxation stops, often at its first step in the second functional, once it is predicted to gain under 4 meV more in the first or 8 meV in the second, and that gain is counted. One that runs out of steps may have up to 50 meV left. The size correction (after Kumagai and Oba) uses a static permittivity of 6.8 to 10.7 by axis.", "Only its likeliest places were calculated, so a lower one may have been missed. Only the nearest neighbours are listed, so longer bonds may be left out.", "In our tests on nine oxides of Zn, Cd or main-group metals, DD-RSH-CAM's gap was always wider than the measured one, by 0.7 eV on average. So this gap may be too wide, and levels may lie nearer one edge or both than is given.", "The remaining notes are on the crystal's structure and ground state.", "The gap in r²SCAN is typically 20 to 30% too narrow, by our tests."], "caution": "Some of these results are doubtful; see the notes after them.", "structure": {"cell": {"a": 6.437, "b": 6.531, "c": 6.622, "alpha": 66.14, "beta": 87.03, "gamma": 82.52}, "sites": [["Ca", "2i", 0.14, 0.2313, 0.3203], ["Mg", "2i", 0.3512, 0.4017, 0.7251], ["P", "2i", 0.142, 0.7307, 0.2493], ["P", "2i", 0.3709, 0.8615, 0.8276], ["O", "2i", 0.029, 0.3949, 0.7828], ["O", "2i", 0.066, 0.8838, 0.3631], ["O", "2i", 0.2195, 0.8947, 0.0169], ["O", "2i", 0.2716, 0.7066, 0.7534], ["O", "2i", 0.3283, 0.5542, 0.3646], ["O", "2i", 0.3743, 0.1023, 0.6575], ["O", "2i", 0.4158, 0.244, 0.063]], "relaxed_in": "r²SCAN", "starting_structure": "a guess, made by putting other elements into another crystal's structure, and relaxing or resizing it with learned potentials"}, "values": {"host_band_gap_eV": 9.73, "stable_charges": [1, -1], "transition_levels": [{"charges": "+1/-1", "above_valence_band_eV": 6.25, "below_conduction_band_eV": 3.48}]}, "ground_state": {"method": "r²SCAN", "program": "our DFT code", "energy_above_hull_meV_per_atom": 0, "magnetic_order": "none"}, "notes_on_the_results": {"notes": ["VASP then ran DD-RSH-CAM on three of the defect's structures and on the perfect cell, with the atoms held. Those are the states that were stable in r²SCAN or might become so, and the hybrid hasn't tested any other charge. The valence-band top is the perfect cell's highest level, moved by r²SCAN's step from its k-point to the true top, and the gap of 9.7 eV is DD-RSH-CAM's by our DFT code. DD-RSH-CAM's share of exact exchange falls from 100% at short range to 37% at long range, which is the inverse of the crystal's electronic permittivity, and is half way between at 0.3 Å.", "As the Fermi level rises through the gap, the defect's charge goes from +1 to −1. (+1/−1) lies 6.25 eV above the valence-band top and 3.48 eV below the conduction-band bottom. It takes more than one electron at once (negative U), and there the charge 0 lies 2.27 eV higher.", "Counting from the valence-band top, the study from r²SCAN's energies, in HSE06's gap of 7.2 eV, has (+1/−1) at 4.29 eV. That puts (+1/−1) 2.93 eV below HSE06's conduction-band bottom.", "At a charge of +1, it has 1 O at 1.11 Å, and one O atom has moved 0.8 Å towards it. At a charge of −1, it has 1 P at 1.38 Å, and one O atom has moved 1.9 Å away from it.", "At a charge of −1, DD-RSH-CAM leaves a force of 1.6 eV/Å, net of any in the perfect cell, on an atom, so that state might gain up to some tenths of an eV by relaxing."]}, "run_times": {"this_property": ["Our DFT code, r²SCAN DFPT permittivity and Born charges with their ground state (22 atoms, 48 k-points, further k-points of its own for the field's response): 15 s on 16 vCPUs (AMD EPYC).", "Our DFT code, RPA@r²SCAN dielectric matrix at one q-point with its ground state (22 atoms, 4 k-points, 1,053 empty bands, 150 eV screening cutoff): 40 s on 16 vCPUs (Intel Xeon).", "Our DFT code, DD-RSH-CAM single point (22 atoms, 3×3×3 k-mesh): 78 s on 16 vCPUs (Intel Xeon).", "Our DFT code, DD-RSH-CAM's screened stand-in single point with band energies (22 atoms, 3×3×3 k-mesh, bands at 1 k-point): 45 s on 16 vCPUs (AMD EPYC).", "Our DFT code, r²SCAN single point (22 atoms, 48 k-points): 14 s on 4 vCPUs (AMD EPYC).", "Our DFT code, HSE06 single point with band energies (22 atoms, 3×3×3 k-mesh, bands at 1 k-point): 82 s on 16 vCPUs (AMD EPYC).", "Our DFT code, r²SCAN single point with band energies (22 atoms, 80 k-points, bands at 4 k-points): 12 s on 16 vCPUs (AMD EPYC).", "Our DFT code, r²SCAN DFPT Γ-point phonons, permittivity and Born charges with their ground state (22 atoms, 48 k-points, further k-points of its own for the field's response): 58 s on 16 vCPUs (AMD EPYC).", "pydefect, finite-size charge corrections, 13 runs: 2 to 3 s each on 4 vCPUs, summing to 36 s.", "Its runs, timed or not, include those on the perfect crystal, and the semilocal search for the defect's structures."]}}